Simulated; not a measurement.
{"formula": "C14H18Cl2N2Pt", "space_group": "P2_1/c", "property": "effective masses", "method": {"name": "r²SCAN+rVV10 without spin–orbit coupling or phonons, as the bare bands' conductivity masses, averaged over each edge's carriers at 300 K", "program": "The DFT code and BoltzTraP2 26.3.1"}, "notes": ["A carrier's mass is the harmonic mean over directions.", "The distance to the next band is the least at one k-point, among the states within 0.1 eV of the edge.", "Spin–orbit coupling on its heavy atoms can change the masses markedly.", "Spin–orbit coupling splits a degenerate valence top, and can make the holes' density-of-states mass lighter.", "Values are capped at 50 mₑ. A heavier mass is only rough, and the interpolation's noise can make it far too light.", "Coordinates of k are in the reciprocal axes of the conventional cell.", "The remaining notes are on the crystal's structure and ground state.", "In a crystal of molecules, the gap in r²SCAN+rVV10 was typically 35 to 45% narrower than by G₀W₀ in our tests.", "With spin–orbit coupling a gap in r²SCAN+rVV10 is usually too narrow, so it needn't be nearer the real one than the gap without."], "structure": {"cell": {"a": 7.711, "b": 7.135, "c": 14.576, "beta": 115.51}, "sites": [["N", "4e", 0.1247, 0.0739, 0.1482], ["H", "4e", 0.0662, 0.6842, 0.6923], ["H", "4e", 0.1941, 0.1606, 0.618], ["H", "4e", 0.2032, 0.6019, 0.8759], ["H", "4e", 0.2831, 0.1583, 0.9731], ["H", "4e", 0.2998, 0.5701, 0.3453], ["H", "4e", 0.3581, 0.5719, 0.2402], ["H", "4e", 0.3721, 0.1116, 0.5103], ["H", "4e", 0.4758, 0.5157, 0.6398], ["H", "4e", 0.4836, 0.7156, 0.5121], ["Pt", "2a", 0, 0, 0], ["C", "4e", 0.1286, 0.548, 0.7194], ["C", "4e", 0.2039, 0.2446, 0.1781], ["C", "4e", 0.2082, -0.0015, 0.3212], ["C", "4e", 0.2902, 0.1743, 0.3534], ["C", "4e", 0.289, 0.1996, 0.779], ["C", "4e", 0.3708, 0.2296, 0.4624], ["C", "4e", 0.3722, 0.0075, 0.8069], ["Cl", "4e", 0.1633, 0.719, 0.0408]], "relaxed_in": "r²SCAN+rVV10", "starting_structure": "a measured one from the Crystallography Open Database"}, "values": {"electron_mass_mₑ": 7.5, "electron_masses_by_direction_mₑ": {"normal to the ab plane": 3.7, "along b": 10, "along a": 30}, "electron_density_of_states_mass_mₑ": 13, "effective_density_of_conduction_states_at_300_K_per_cm3": 1.1e+21, "conduction_bottom_at": "zone-boundary point k = (0.5, 0, 0)", "distance_to_the_next_conduction_band_eV": 0.0, "hole_mass_mₑ": 5.8, "hole_masses_by_direction_mₑ": {"along b": 2.0, "along a": "over 50", "normal to the ab plane": "over 50"}, "hole_density_of_states_mass_mₑ": 11, "effective_density_of_valence_states_at_300_K_per_cm3": 9.5e+20, "valence_top_at": "zone-boundary point k = (0.5, 0.5, −0.5)", "distance_to_the_next_valence_band_eV": 0.0}, "ground_state": {"method": "r²SCAN+rVV10", "program": "dft", "energy_above_hull_meV_per_atom": 152, "magnetic_order": "none"}, "notes_on_the_results": {"notes": ["Holes, whose edge lies at the zone-boundary point k = (0.5, 0.5, −0.5): 1.96 mₑ along b, 160 along a and 5300 normal to the ab plane, with a harmonic mean of 5.82. Their density-of-states mass, with all bands and valleys, is 11.3 mₑ. Two bands meet at the edge, to within 5 meV."], "on_the_method": {"known_error": "We have no test on crystals of molecules or on bands as narrow as its electrons' and holes', whose masses depend strongly on the functional, and whose real carriers often hop as small polarons."}}, "run_times": {"this_property": ["r²SCAN+rVV10 single point with band energies, 6 runs (74 atoms, 18 k-points): from 7 s (bands at 1 k-point) to 67 s (bands at 320 k-points) on 16 vCPUs (AMD EPYC), summing to 3.7 min.", "BoltzTraP2, band interpolation and Boltzmann transport (74 atoms, 10 bands, 473 irreducible k-points): 4 s on 4 vCPUs (AMD EPYC).", "Together these used 59 vCPU-minutes."]}}